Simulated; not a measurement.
{"material": "amorphous SiO₂/largely crystalline HfO₂ with an oxide layer of Ac, at 3.6×10¹⁴ cations/cm²", "family": "thinner and thicker dipole layers between amorphous silica and largely crystalline hafnia", "design": {"dopant": "Ac", "codopant": null, "share": 50, "cations": 4}, "added_cations_1e14_per_cm2": {"Ac": 3.63}, "method": "Learned potentials made this structure. NEP89 quenched the two films, and PET-MAD relaxed them, and then, with every mass set to 25 u, melted the middle of the stack at 5000 K, held it at 3200 K for 4.5 ps, cooled it to 1400 K in 9 ps and then to 100 K, and relaxed it. r²SCAN at 500 eV (PAW, Γ point, dipole correction) then relaxed it for up to 12 steps, towards 0.12 eV/Å. Atoms tagged 0 stayed where the potentials put them, and those tagged 2 moved as one body. The undoped stacks' and crystalline oxides' values were calculated beforehand in the DFT code, with the same PAW files. A threshold shift is the vacuum step of a blank, which is the same stack with a layer of HfO₂, less this stack's. The blank's layer has as many cations as this one. What HSE06 adds to the blank is taken from a blank with eight. No cell was tested for whether bonds still join the silica to the hafnia.", "check_against_measurements": "At this dose the method failed its check. With La, Al and Y, mean shifts from the blank were 0.165 V off, where predicting no shift gives 0.166, though the three came out in the measured order. From the stack with no layer, which wasn't the check's zero, they were 0.05 V off. The measured values were interpolated or scaled from other doses, and the other elements and quantities are unchecked at this one. No measured shift was compared for Ac.", "limits": "There is no silicon channel, gate metal or fixed charge, and the layer was put at the interface by hand. The potentials have no explicit long-range electrostatics. PET-MAD's energies favour large dipoles more than r²SCAN's do, so it probably exaggerates differences between layers. The slab's free faces can set its gap. The melt's height is fixed by an assumed volume for each oxide, which the added thickness mostly repeats.", "note": "This is one small glass. Its step scatters from glass to glass by 0.6 to 1.2 V, depending on the layer, so only the mean of many is a prediction. A state's shares are as the DFT code divides it among the atoms, and another division would give other shares.", "zero_of_the_shifts": "The blank only adds HfO₂ to HfO₂, which should shift nothing, yet its vacuum step lies 0.21 ± 0.05 V from that of the stack with no layer, for an unknown cause. So the zero of these shifts is unsure by about that much, and those from the blank were mostly more negative than the measured ones.", "threshold_shift_of_all_cells_V": {"mean": -0.321, "standard_error": 0.074, "cells": 128, "mean_from_the_stack_with_no_layer": -0.108}, "r2SCAN": {"vacuum_step_hafnia_less_silica_eV": -0.373, "slab_gap_eV": 4.347, "highest_filled_state_shares": {"O": 0.95, "Si": 0.0, "Hf": 0.05, "Ac": 0.0}, "lowest_empty_state_shares": {"O": 0.68, "Si": 0.12, "Hf": 0.07, "Ac": 0.14}, "threshold_shift_V": -2.102, "largest_force_left_eV_per_angstrom": 0.399, "dopants": {"Ac": {"effective_coordination_number": 4.02, "oxygen_bond_angstrom": 2.439, "share_of_its_oxygens_on_Si": 0.71, "share_of_its_oxygens_on_Hf": 0.36}}, "Si_O_Si_bridges": 43, "oxygens_on_one_Si": 10, "O_O_bonds": 0}, "structure_from_the_learned_potentials": {"cell_angstrom": [10.5, 10.5, 28.0], "elements": "O O O O O O Si Si Si O O O Si O Si Si Si Si O O O O O Si O O O Si O O Si O O O Si O O O Si O O Si O O O O O Si Si O Si O O O O O Si O O Si O Si O Si Si Si O O Si O O O O Hf Hf O Hf Hf O O Hf O O O Hf O O O O O O O Hf O Hf O O O O O Hf Hf O O O Hf Hf Hf O Hf O Hf O O O Hf O Hf O O O O O Hf O O O O O Hf O O Hf O Hf O O O Hf O O Hf Hf O Ac O Ac O O O Ac Ac O O", "tags": "1100110000001101000110000111010110110110110000010000101110000101010101111222211212222121212221212122212221121111211212122121111222121111111122121111111111", "positions_angstrom": [[9.611, 1.309, 16.308], [3.012, 5.556, 10.442], [2.245, 6.961, 5.834], [9.739, 0.756, 5.048], [1.128, 1.124, 11.003], [6.843, 10.391, 10.25], [4.377, 3.445, 6.616], [8.325, 4.834, 6.396], [2.793, 5.748, 6.763], [3.972, 4.904, 5.983], [1.731, 2.239, 8.686], [9.006, 8.667, 5.375], [4.096, 9.199, 11.042], [2.666, 9.592, 11.69], [6.05, 4.673, 8.624], [7.314, 0.589, 11.697], [5.438, 9.182, 6.452], [8.047, 7.608, 6.172], [8.058, 1.578, 6.818], [3.417, 2.465, 10.809], [3.964, 7.932, 10.098], [2.16, 9.079, 7.585], [0.265, 2.458, 6.624], [9.608, 6.411, 8.407], [4.755, 3.789, 8.176], [6.961, 3.932, 9.722], [9.533, 10.096, 14.467], [1.184, 10.021, 11.156], [3.973, 8.956, 5.776], [1.063, 5.861, 12.422], [6.451, 1.424, 6.696], [7.855, 2.127, 11.386], [3.15, 4.293, 12.656], [10.213, 9.863, 7.255], [2.082, 4.967, 11.624], [1.183, 3.741, 10.919], [1.187, 9.284, 5.177], [5.525, 6.01, 9.424], [4.044, 2.996, 12.235], [9.506, 5.06, 7.509], [9.222, 6.282, 9.953], [9.439, 9.256, 13.085], [5.422, 9.258, 8.095], [1.712, 4.614, 7.234], [3.032, 2.526, 6.502], [6.487, 8.022, 6.046], [5.645, 2.652, 5.984], [3.934, 6.469, 9.531], [9.346, 2.083, 5.958], [3.34, 6.514, 8.075], [2.411, 8.58, 6.049], [6.914, 4.845, 7.243], [6.432, 0.761, 13.009], [8.411, 7.38, 7.781], [0.682, 9.408, 9.751], [8.472, 9.972, 11.974], [1.874, 2.382, 10.306], [0.404, 7.352, 8.178], [8.251, 6.157, 5.459], [1.647, 2.975, 7.257], [6.047, 0.08, 5.892], [10.48, 0.899, 14.976], [5.942, 1.275, 8.229], [7.061, 3.557, 11.3], [10.173, 9.781, 5.634], [5.653, 10.494, 9.14], [8.738, 3.546, 5.474], [4.348, 10.489, 10.078], [0.667, 8.96, 8.199], [5.584, 3.454, 11.958], [10.235, 2.121, 13.955], [3.94, 1.952, 13.416], [0.179, 9.47, 17.398], [1.96, 4.362, 21.42], [8.957, 4.356, 21.426], [0.208, 0.22, 21.128], [0.214, 6.945, 22.521], [7.241, 7.779, 18.819], [7.226, 1.21, 17.377], [7.212, 5.471, 21.141], [8.866, 10.46, 17.725], [7.212, 0.222, 21.135], [5.463, 5.802, 22.952], [0.193, 2.942, 20.937], [3.71, 1.692, 22.521], [5.445, 6.76, 19.094], [1.958, 0.552, 22.938], [3.712, 6.467, 17.245], [5.457, 2.99, 22.906], [2.053, 9.329, 19.198], [1.969, 8.245, 22.884], [3.728, 8.194, 20.933], [0.205, 1.694, 22.52], [0.348, 6.539, 17.147], [3.718, 6.947, 22.521], [8.91, 7.734, 13.122], [8.964, 8.243, 22.898], [7.266, 9.195, 17.389], [1.964, 5.806, 22.944], [1.952, 2.992, 22.887], [5.464, 9.607, 21.417], [0.241, 7.948, 18.795], [8.96, 0.547, 22.946], [3.713, 0.222, 21.126], [5.468, 8.244, 22.896], [7.139, 2.698, 18.799], [5.455, 0.066, 17.593], [5.463, 4.356, 21.429], [1.494, 0.423, 15.405], [3.641, 2.607, 18.779], [1.95, 4.043, 19.329], [5.404, 5.272, 17.674], [5.455, 0.547, 22.944], [5.724, 0.359, 15.579], [1.975, 6.785, 19.122], [7.208, 1.693, 22.528], [5.424, 1.553, 19.067], [8.959, 9.606, 21.419], [0.388, 9.412, 12.4], [8.967, 5.8, 22.95], [3.718, 2.943, 20.94], [9.05, 6.816, 18.899], [3.716, 5.469, 21.136], [2.074, 10.457, 17.393], [8.842, 4.1, 19.038], [5.468, 4.078, 19.305], [0.366, 4.018, 17.291], [8.951, 2.99, 22.904], [7.206, 2.94, 20.943], [1.962, 9.611, 21.413], [8.988, 9.27, 19.353], [0.21, 5.468, 21.135], [3.742, 7.927, 18.788], [1.688, 1.546, 18.625], [0.13, 2.804, 18.857], [9.054, 1.531, 19.013], [3.643, 4.0, 17.357], [7.179, 6.27, 17.313], [2.001, 5.341, 17.719], [5.397, 9.285, 19.238], [0.208, 8.193, 20.935], [7.216, 6.947, 22.528], [9.115, 5.351, 17.292], [7.218, 8.192, 20.938], [7.266, 2.112, 15.144], [8.835, 4.685, 15.435], [9.941, 4.474, 13.431], [5.123, 8.882, 12.218], [3.717, 9.216, 17.132], [7.84, 4.742, 12.096], [7.598, 7.19, 11.269], [4.146, 10.317, 14.055], [3.731, 1.203, 17.279], [6.659, 3.673, 17.051]]}, "structure_after_r2SCAN": {"cell_angstrom": [10.5, 10.5, 28.0], "elements": "O O O O O O Si Si Si O O O Si O Si Si Si Si O O O O O Si O O O Si O O Si O O O Si O O O Si O O Si O O O O O Si Si O Si O O O O O Si O O Si O Si O Si Si Si O O Si O O O O Hf Hf O Hf Hf O O Hf O O O Hf O O O O O O O Hf O Hf O O O O O Hf Hf O O O Hf Hf Hf O Hf O Hf O O O Hf O Hf O O O O O Hf O O O O O Hf O O Hf O Hf O O O Hf O O Hf Hf O Ac O Ac O O O Ac Ac O O", "tags": "1100110000001101000110000111010110110110110000010000101110000101010101111222211212222121212221212122212221121111211212122121111222121111111122121111111111", "positions_angstrom": [[9.873, 0.839, 16.549], [3.055, 5.596, 10.546], [2.245, 6.961, 5.834], [9.739, 0.756, 5.048], [1.066, 1.101, 10.992], [7.084, 10.27, 10.045], [4.377, 3.445, 6.616], [8.325, 4.834, 6.396], [2.793, 5.748, 6.763], [3.972, 4.904, 5.983], [1.731, 2.239, 8.686], [9.006, 8.667, 5.375], [4.155, 9.153, 11.012], [2.705, 9.625, 11.578], [6.05, 4.673, 8.624], [7.544, 0.483, 11.476], [5.438, 9.182, 6.452], [8.047, 7.608, 6.172], [8.058, 1.578, 6.818], [3.444, 2.262, 10.806], [3.905, 7.991, 9.956], [2.16, 9.079, 7.585], [0.265, 2.458, 6.624], [9.608, 6.411, 8.407], [4.755, 3.789, 8.176], [7.0, 3.88, 9.636], [9.324, 9.967, 14.474], [1.175, 9.996, 11.166], [3.973, 8.956, 5.776], [1.268, 5.639, 12.69], [6.451, 1.424, 6.696], [8.058, 2.043, 11.192], [3.398, 4.096, 12.62], [10.213, 9.863, 7.255], [2.251, 4.856, 11.75], [1.308, 3.693, 10.976], [1.187, 9.284, 5.177], [5.51, 5.988, 9.444], [4.187, 2.732, 12.201], [9.506, 5.06, 7.509], [9.228, 6.259, 9.942], [9.486, 9.167, 13.04], [5.422, 9.258, 8.095], [1.712, 4.614, 7.234], [3.032, 2.526, 6.502], [6.487, 8.022, 6.046], [5.645, 2.652, 5.984], [3.917, 6.474, 9.545], [9.346, 2.083, 5.958], [3.34, 6.514, 8.075], [2.411, 8.58, 6.049], [6.914, 4.845, 7.243], [6.591, 0.552, 12.72], [8.411, 7.38, 7.781], [0.657, 9.382, 9.763], [8.728, 9.915, 11.789], [1.904, 2.32, 10.314], [0.404, 7.352, 8.178], [8.251, 6.157, 5.459], [1.647, 2.975, 7.257], [6.047, 0.08, 5.892], [10.458, 0.6, 15.032], [5.942, 1.275, 8.229], [7.165, 3.424, 11.183], [10.173, 9.781, 5.634], [5.767, 10.46, 9.124], [8.738, 3.546, 5.474], [4.566, 10.482, 10.17], [0.667, 8.96, 8.199], [5.712, 3.168, 11.827], [10.322, 1.85, 14.06], [4.161, 1.714, 13.42], [-0.0, 8.732, 17.101], [1.74, 3.557, 21.108], [8.737, 3.551, 21.114], [-0.012, -0.584, 20.817], [-0.007, 6.141, 22.21], [7.012, 7.056, 18.506], [7.133, 0.524, 16.993], [6.991, 4.666, 20.83], [8.706, 9.75, 17.45], [6.991, -0.583, 20.824], [5.242, 4.997, 22.641], [-0.028, 2.138, 20.626], [3.489, 0.888, 22.21], [5.226, 5.999, 18.835], [1.738, -0.252, 22.627], [3.508, 5.75, 16.956], [5.237, 2.185, 22.594], [1.836, 8.549, 18.924], [1.748, 7.441, 22.573], [3.507, 7.39, 20.621], [-0.016, 0.889, 22.209], [0.12, 5.835, 16.839], [3.498, 6.143, 22.209], [8.954, 7.668, 13.053], [8.744, 7.438, 22.587], [7.078, 8.495, 17.084], [1.744, 5.001, 22.633], [1.732, 2.187, 22.576], [5.243, 8.802, 21.105], [0.024, 7.181, 18.477], [8.74, -0.257, 22.634], [3.493, -0.583, 20.815], [5.248, 7.439, 22.584], [6.952, 1.928, 18.502], [5.317, -0.673, 17.245], [5.243, 3.552, 21.117], [1.401, -0.124, 15.237], [3.46, 1.87, 18.469], [1.737, 3.279, 19.003], [5.183, 4.551, 17.412], [5.235, -0.258, 22.632], [5.534, -0.343, 15.268], [1.756, 6.031, 18.821], [6.987, 0.889, 22.216], [5.26, 0.778, 18.715], [8.739, 8.802, 21.107], [0.515, 9.398, 12.519], [8.746, 4.995, 22.638], [3.497, 2.138, 20.628], [8.825, 6.064, 18.623], [3.495, 4.665, 20.825], [1.881, 9.736, 17.216], [8.645, 3.311, 18.716], [5.232, 3.301, 19.012], [0.157, 3.349, 16.998], [8.731, 2.186, 22.592], [6.985, 2.136, 20.631], [1.741, 8.807, 21.101], [8.766, 8.508, 19.026], [-0.01, 4.663, 20.824], [3.54, 7.177, 18.481], [1.564, 0.792, 18.463], [-0.102, 1.983, 18.457], [8.784, 0.735, 18.848], [3.442, 3.271, 17.051], [6.947, 5.575, 17.032], [1.79, 4.596, 17.428], [5.21, 8.513, 18.916], [-0.013, 7.388, 20.624], [6.996, 6.143, 22.216], [8.893, 4.633, 17.039], [6.997, 7.387, 20.626], [6.975, 1.612, 14.8], [8.535, 4.05, 15.178], [9.967, 4.148, 13.334], [5.072, 8.65, 12.199], [3.51, 8.508, 16.857], [7.873, 4.621, 11.998], [7.531, 7.091, 11.305], [3.651, 9.979, 14.061], [3.539, 0.478, 16.95], [6.45, 2.992, 16.81]]}, "run_times": ["melt and quench of 2 cells with the learned potential PET-MAD, 64 runs (154 atoms): 1,925 to 4,629 s each on 4 vCPUs (AMD EPYC, Intel Xeon).", "r²SCAN relaxation, 128 runs (154 atoms): 229 to 1,231 s each on 16 vCPUs (AMD EPYC, Intel Xeon).", "HSE06 single point, 4 runs (154 atoms): 626 to 1,275 s each on 16 vCPUs (AMD EPYC)."]}